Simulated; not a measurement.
{"formula": "Ce4Mo4Al7C3", "space_group": "P-1", "property": "electric field gradients and quadrupole couplings", "method": {"name": "r²SCAN", "program": "dft", "known_error": "In our tests on 74 crystals, none a known magnet or with a U, 83 quadrupole couplings lay typically 10% from the measured ones, but small ones can be far off, and in four salts with nearly degenerate d orbitals Fe's Mössbauer splittings were mostly 1.6 to 3 times too large."}, "notes": ["The gradients are for atoms at rest. Vzz is the tensor's principal value of largest size. A coupling is the size of eQVzz/h, for the isotope's tabulated quadrupole moment Q (Stone, IAEA, INDC(NDS)-0833, 2021). A site's number counts its element's sites in the structure's order.", "Spin–orbit coupling is left out, which can move the gradients at and beside Ce. In our tests it moved some heavy elements' by next to nothing, and Bi's in Bi₂Se₃ by over half.", "The gradients are those of the magnetic state, whose order, uneven filling of the orbitals or slight distortion can give a site a gradient or an asymmetry that the structure's symmetry forbids. Where it makes a site's atoms differ, the largest is given. An NQR line leaves out the hyperfine field of that order, which would split it.", "The remaining notes are on the crystal's structure and ground state.", "r²SCAN leaves the 4f electron of trivalent Ce at the Fermi level, which can make an insulator a metal. A partly filled 4f shell has several states in r²SCAN, and a calculation can end in one that is up to 0.1 eV per atom above the lowest.", "r²SCAN can give a metal moments that are too large, or that the real one lacks, and can choose the wrong order."], "caution": "Some of these results are doubtful; see the notes after them.", "values": {"sites": {"Ce1": {"Vzz_1e21_V_per_m2": null}, "Ce2": {"Vzz_1e21_V_per_m2": null}, "Mo1": {"Vzz_1e21_V_per_m2": -3.75, "asymmetry": 0.29, "isotope": "95Mo", "quadrupole_coupling_size_MHz": 1.99, "highest_NQR_line_MHz": 0.588}, "Mo2": {"Vzz_1e21_V_per_m2": -3.31, "asymmetry": 0.24, "isotope": "95Mo", "quadrupole_coupling_size_MHz": 1.76, "highest_NQR_line_MHz": 0.521}, "Al1": {"Vzz_1e21_V_per_m2": 2.52, "asymmetry": 0.05, "Vzz_axis": "at 34° to its shortest bond (to Al)", "isotope": "27Al", "quadrupole_coupling_size_MHz": 8.93, "highest_NQR_line_MHz": 2.68}, "Al2": {"Vzz_1e21_V_per_m2": -1.63, "asymmetry": 0.49, "Vzz_axis": "at 78° to its shortest bond (to Al)", "isotope": "27Al", "quadrupole_coupling_size_MHz": 5.77, "highest_NQR_line_MHz": 1.66}, "Al3": {"Vzz_1e21_V_per_m2": -1.72, "asymmetry": 0.48, "Vzz_axis": "along c", "isotope": "27Al", "quadrupole_coupling_size_MHz": 6.1, "highest_NQR_line_MHz": 1.76}, "Al4": {"Vzz_1e21_V_per_m2": -1.51, "asymmetry": 0.72, "Vzz_axis": "at 83° to its shortest bond (to Al)", "isotope": "27Al", "quadrupole_coupling_size_MHz": 5.36, "highest_NQR_line_MHz": 1.49}, "C1": {"Vzz_1e21_V_per_m2": 1.09, "asymmetry": 0.98}, "C2": {"Vzz_1e21_V_per_m2": -0.84, "asymmetry": 0.43}}}, "structure": {"cell": {"a": 5.556, "b": 5.592, "c": 11.664, "alpha": 81.25, "beta": 85.92, "gamma": 60.23}, "sites": [["Ce", "2i", 0.3336, 0.3515, 0.9608], ["Ce", "2i", 0.3414, 0.4529, 0.6476], ["Mo", "2i", 0.0104, 0.8558, 0.4076], ["Mo", "2i", 0.3284, 0.2087, 0.4136], ["Al", "1a", 0, 0, 0], ["Al", "2i", 0.1657, 0.1015, 0.209], ["Al", "2i", 0.1672, 0.5921, 0.2074], ["Al", "2i", 0.3378, 0.9041, 0.791], ["C", "1g", 0, 0.5, 0.5], ["C", "2i", 0.3257, 0.8458, 0.5003]], "relaxed_in": "r²SCAN", "starting_structure": "a calculated one from the Open Quantum Materials Database"}, "ground_state": {"method": "r²SCAN", "program": "dft", "energy_above_hull_meV_per_atom": 0, "magnetic_order": "ferromagnetic", "kind_of_order_is_decided_in_this_method": false}, "notes_on_the_results": {"notes": ["In 10²¹ V/m², Vzz comes out as −6.47 (asymmetry 0.62) at Ce1 and +11.0 (asymmetry 0.24) at Ce2. That isn't given as a value, since the f shell may be partly filled, and this calculation can't be relied on for which of its orbitals are filled.", "By Löwdin's projections, Al1's p orbital along the axis of Vzz holds 0.60 electrons, and the two across it 0.77 each on average; Al2's p orbital along the axis of Vzz holds 0.83 electrons, and the two across it 0.71 each on average; Al3's p orbital along the axis of Vzz holds 0.84 electrons, and the two across it 0.72 each on average. These counts move charge from anions to cations, so they compare only between sites with like neighbours, and to about 0.03 electron. In our tests an imbalance of under 0.2 electron followed the gradient poorly.", "At Mo1, Mo2, C1 and C2, a coarser mesh of k-points may change the gradient by up to a quarter, or by 0.04 × 10²¹ V/m² where it is small.", "Where the asymmetry is near 1, Vzz's sign and axis say little.", "The remaining notes are on the crystal's structure and ground state.", "The magnetic order is undecided, since the lowest states are too close to rank with confidence."]}, "run_times": {"this_property": ["r²SCAN single point with electric field gradients, 2 runs (18 atoms, spin-polarised): 8.5 min (324 k-points) and 18 min (720 k-points) on 16 vCPUs (AMD EPYC).", "r²SCAN single point (18 atoms, 360 k-points, spin-polarised): 10 min on 16 vCPUs (AMD EPYC).", "Together these used 9.7 vCPU-hours."]}}